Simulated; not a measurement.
{"material": "amorphous SiO₂/largely crystalline HfO₂ with an oxide layer of 50% Ca and 50% Ta", "family": "dipole layers between amorphous silica and largely crystalline hafnia", "design": {"dopant": "Ta", "codopant": "Ca", "share": 50}, "added_cations_1e14_per_cm2": {"Ca": 3.63, "Ta": 3.63}, "method": "Learned potentials made this structure. NEP89 quenched the two films, and PET-MAD relaxed them, and then, with every mass set to 25 u, melted the middle of the stack at 5000 K, held it at 3200 K for 4.5 ps, cooled it to 1400 K in 9 ps and then to 100 K, and relaxed it. r²SCAN at 500 eV (PAW, Γ point, dipole correction) then relaxed it for up to 12 steps, towards 0.12 eV/Å. Atoms tagged 0 stayed where the potentials put them, and those tagged 2 moved as one body. The undoped stacks' and crystalline oxides' values were calculated beforehand in the DFT code, with the same PAW files. A threshold shift is the vacuum step of a blank, which is the same stack with a layer of HfO₂, less this stack's.", "check_against_measurements": "This method missed its check: for six elements, differences between mean shifts were 0.32 V off, where 0.25 was allowed and predicting no change gives 0.44. That supports a large change's direction, and not its size. The other quantities are unchecked. No measured shift was compared for Ca.", "limits": "There is no silicon channel, gate metal or fixed charge, and the layer was put at the interface by hand. The potentials have no explicit long-range electrostatics. PET-MAD's energies favour large dipoles more than r²SCAN's do, so it probably exaggerates differences between layers. The slab's free faces can set its gap. The melt's height is fixed by an assumed volume for each oxide, which the added thickness mostly repeats.", "note": "This is one small glass. Its step scatters from glass to glass by 0.6 to 1.2 V, depending on the layer, so only the mean of many is a prediction. A state's shares are as the DFT code divides it among the atoms, and another division would give other shares.", "zero_of_the_shifts": "The blank only adds HfO₂ to HfO₂, which should shift nothing, yet its vacuum step lies 0.26 ± 0.05 V from that of the stack with no layer, for an unknown cause. So the zero of these shifts is unsure by about that much, and those from the blank were mostly more negative than the measured ones.", "threshold_shift_of_all_cells_V": {"mean": -0.554, "standard_error": 0.076, "cells": 128, "mean_from_the_stack_with_no_layer": -0.289}, "r2SCAN": {"vacuum_step_hafnia_less_silica_eV": -0.539, "slab_gap_eV": 3.867, "highest_filled_state_shares": {"Si": 0.0, "O": 0.92, "Hf": 0.03, "Ta": 0.01, "Ca": 0.04}, "lowest_empty_state_shares": {"Si": 0.03, "O": 0.36, "Hf": 0.01, "Ta": 0.6, "Ca": 0.0}, "threshold_shift_V": -1.765, "largest_force_left_eV_per_angstrom": 0.516, "dopants": {"Ca": {"effective_coordination_number": 5.56, "oxygen_bond_angstrom": 2.332, "share_of_its_oxygens_on_Si": 0.29, "share_of_its_oxygens_on_Hf": 0.71}, "Ta": {"effective_coordination_number": 5.12, "oxygen_bond_angstrom": 1.949, "share_of_its_oxygens_on_Si": 0.37, "share_of_its_oxygens_on_Hf": 0.47}}, "Si_O_Si_bridges": 41, "oxygens_on_one_Si": 14, "O_O_bonds": 0}, "structure_from_the_learned_potentials": {"cell_angstrom": [10.5, 10.5, 29.0], "elements": "Si O Si Si Si O O Si O O Si O O O O O Si O Si O O O O Si O Si Si O O O O Si O O O Si Si Si O O O Si Si Si Si O Si O O O O O O Si O O Si O O O O O O O O O Si O O Si O O Hf Hf O O O O Hf O Hf O O O O O O O Hf O O O O Hf Hf O O O Hf Hf O O Hf Hf O O O Hf O O O O O O O Hf Hf O Hf O O O O O O O O Hf O Hf O Hf Hf O O Hf O Hf O Hf O Hf Hf O Ta O O O Ca O O O O O O Ta Ca O Ca Ta Ca O O O Ta O", "tags": "0001010000011000011101010110001101000011101101101010110000110100111010112122212111221112112122221221222122112211222122111122111212112112212211111111111111111111111111", "positions_angstrom": [[4.517, 4.554, 6.078], [3.075, 4.313, 6.771], [4.161, 9.939, 6.095], [7.016, 7.047, 11.74], [8.043, 7.101, 6.161], [4.33, 0.877, 10.109], [4.951, 3.144, 5.421], [3.866, 0.668, 8.576], [1.1, 3.578, 8.438], [8.564, 9.489, 8.526], [5.426, 1.963, 6.438], [9.22, 9.619, 11.018], [10.215, 1.679, 12.197], [9.339, 2.092, 8.166], [1.422, 2.11, 6.331], [8.844, 5.83, 5.564], [1.598, 0.598, 6.911], [6.169, 8.387, 12.068], [6.171, 1.139, 13.354], [7.786, 7.485, 10.384], [9.036, 8.365, 6.223], [5.303, 3.5, 10.474], [6.899, 2.22, 7.004], [9.41, 7.18, 13.421], [2.257, 0.732, 8.39], [5.05, 5.083, 10.732], [8.909, 8.561, 9.839], [7.51, 6.721, 7.658], [4.508, 1.939, 7.792], [8.569, 0.456, 6.269], [2.001, 7.865, 10.99], [0.725, 6.908, 10.696], [5.689, 4.797, 7.185], [3.56, 5.25, 11.39], [2.621, 10.382, 5.876], [6.006, 6.187, 7.957], [9.541, 4.578, 6.28], [8.461, 1.982, 6.785], [1.289, 5.451, 10.307], [5.451, 5.99, 9.459], [10.216, 7.573, 9.627], [9.264, 9.726, 7.059], [4.361, 2.252, 10.977], [2.172, 4.362, 11.217], [1.624, 3.633, 6.885], [3.113, 1.392, 15.927], [2.337, 2.734, 16.469], [5.227, 0.574, 5.623], [6.089, 5.694, 11.823], [0.638, 4.596, 6.02], [1.036, 3.988, 12.314], [5.017, 7.252, 7.236], [9.259, 0.224, 14.611], [5.187, 8.746, 13.298], [9.304, 4.631, 7.913], [4.519, 5.859, 5.087], [5.155, 7.275, 5.61], [0.322, 10.137, 7.104], [5.437, 8.1, 18.248], [5.631, 10.179, 13.991], [6.736, 7.377, 5.226], [5.252, 7.507, 14.279], [4.384, 8.617, 5.188], [4.37, 9.854, 7.734], [0.077, 7.006, 12.261], [9.762, 3.518, 10.387], [10.038, 3.313, 12.014], [8.979, 3.137, 5.763], [3.714, 9.164, 12.766], [10.008, 3.449, 8.798], [2.845, 2.881, 10.916], [8.898, 3.801, 12.981], [3.767, 3.013, 22.393], [1.9, 6.638, 19.656], [9.01, 1.602, 21.908], [3.769, 1.64, 23.867], [2.019, 4.13, 22.091], [9.821, 10.487, 19.592], [0.268, 3.016, 22.388], [7.164, 2.948, 20.302], [5.557, 1.713, 19.667], [5.306, 0.411, 17.865], [5.515, 1.602, 21.907], [3.765, 6.9, 23.838], [9.163, 10.282, 17.062], [0.371, 8.1, 20.155], [4.213, 9.229, 16.273], [2.022, 9.387, 22.079], [4.238, 4.642, 17.598], [5.63, 3.025, 17.872], [7.267, 4.461, 23.912], [8.621, 5.234, 18.527], [3.764, 4.458, 23.913], [0.27, 8.27, 22.359], [5.515, 5.608, 23.477], [9.016, 4.128, 22.096], [7.391, 8.433, 16.079], [3.773, 9.696, 23.897], [9.02, 0.346, 23.485], [5.51, 7.389, 16.251], [5.515, 4.128, 22.101], [0.269, 4.461, 23.906], [7.27, 8.267, 22.363], [4.858, 0.595, 15.967], [0.266, 6.9, 23.831], [5.513, 6.855, 21.885], [2.595, 2.961, 18.119], [9.19, 6.737, 19.739], [5.524, 9.385, 22.082], [2.019, 6.86, 21.881], [0.544, 8.797, 16.246], [3.932, 0.359, 19.967], [7.264, 1.642, 23.868], [0.271, 9.698, 23.897], [0.269, 1.642, 23.858], [0.269, 9.358, 18.353], [3.771, 8.268, 22.361], [7.264, 6.901, 23.84], [8.801, 1.616, 19.85], [2.131, 8.142, 18.149], [6.008, 5.38, 16.362], [0.334, 2.544, 20.133], [9.011, 6.857, 21.882], [7.274, 9.697, 23.902], [0.313, 5.52, 20.042], [3.854, 2.845, 20.319], [0.765, 9.794, 12.978], [2.019, 5.608, 23.47], [7.29, 7.668, 20.191], [7.264, 3.014, 22.394], [3.609, 5.605, 19.317], [5.397, 6.805, 19.82], [9.017, 5.608, 23.472], [3.249, 3.973, 15.964], [6.053, 5.307, 18.79], [5.522, 0.346, 23.486], [2.023, 1.604, 21.906], [1.814, 7.126, 16.329], [9.02, 9.385, 22.08], [2.023, 0.346, 23.483], [1.938, 0.153, 18.459], [2.254, 1.701, 19.775], [3.758, 9.464, 18.544], [3.72, 8.086, 20.201], [7.334, 4.135, 17.685], [2.062, 7.321, 14.24], [5.011, 1.799, 12.404], [1.259, 5.825, 17.627], [7.444, 9.296, 18.416], [7.55, 0.835, 12.584], [8.887, 8.725, 13.519], [6.188, 1.908, 14.772], [9.793, 6.975, 14.956], [8.593, 2.614, 18.086], [3.718, 6.522, 16.654], [9.175, 9.003, 15.64], [7.154, 4.52, 14.129], [8.046, 6.476, 12.889], [0.143, 4.014, 18.288], [9.369, 0.087, 12.669], [9.245, 1.981, 15.978], [0.758, 2.759, 16.297], [8.103, 3.959, 16.003], [9.286, 7.914, 18.137], [1.991, 8.455, 12.809], [7.134, 0.453, 19.805]]}, "structure_after_r2SCAN": {"cell_angstrom": [10.5, 10.5, 29.0], "elements": "Si O Si Si Si O O Si O O Si O O O O O Si O Si O O O O Si O Si Si O O O O Si O O O Si Si Si O O O Si Si Si Si O Si O O O O O O Si O O Si O O O O O O O O O Si O O Si O O Hf Hf O O O O Hf O Hf O O O O O O O Hf O O O O Hf Hf O O O Hf Hf O O Hf Hf O O O Hf O O O O O O O Hf Hf O Hf O O O O O O O O Hf O Hf O Hf Hf O O Hf O Hf O Hf O Hf Hf O Ta O O O Ca O O O O O O Ta Ca O Ca Ta Ca O O O Ta O", "tags": "0001010000011000011101010110001101000011101101101010110000110100111010112122212111221112112122221221222122112211222122111122111212112112212211111111111111111111111111", "positions_angstrom": [[4.517, 4.554, 6.078], [3.075, 4.313, 6.771], [4.161, 9.939, 6.095], [7.212, 7.19, 11.812], [8.043, 7.101, 6.161], [4.361, 0.949, 10.084], [4.951, 3.144, 5.421], [3.866, 0.668, 8.576], [1.1, 3.578, 8.438], [8.564, 9.489, 8.526], [5.426, 1.963, 6.438], [9.394, 9.782, 10.952], [10.533, 1.832, 11.922], [9.339, 2.092, 8.166], [1.422, 2.11, 6.331], [8.844, 5.83, 5.564], [1.598, 0.598, 6.911], [6.336, 8.504, 12.151], [6.406, 1.452, 13.199], [7.946, 7.59, 10.429], [9.036, 8.365, 6.223], [5.449, 3.62, 10.411], [6.899, 2.22, 7.004], [9.617, 7.516, 13.472], [2.257, 0.732, 8.39], [5.229, 5.187, 10.781], [9.052, 8.658, 9.861], [7.51, 6.721, 7.658], [4.508, 1.939, 7.792], [8.569, 0.456, 6.269], [2.227, 8.02, 10.986], [0.923, 7.089, 10.734], [5.689, 4.797, 7.185], [3.757, 5.35, 11.475], [2.621, 10.382, 5.876], [6.006, 6.187, 7.957], [9.541, 4.578, 6.28], [8.461, 1.982, 6.785], [1.488, 5.631, 10.304], [5.53, 6.088, 9.482], [10.391, 7.714, 9.653], [9.264, 9.726, 7.059], [4.471, 2.376, 10.874], [2.348, 4.522, 11.196], [1.624, 3.633, 6.885], [3.393, 2.233, 15.68], [2.805, 3.622, 16.294], [5.227, 0.574, 5.623], [6.322, 5.803, 11.831], [0.638, 4.596, 6.02], [1.204, 4.146, 12.27], [5.017, 7.252, 7.236], [9.661, 0.67, 14.444], [5.43, 9.058, 13.37], [9.304, 4.631, 7.913], [4.519, 5.859, 5.087], [5.155, 7.275, 5.61], [0.322, 10.137, 7.104], [5.927, 9.089, 18.135], [5.905, 10.534, 13.934], [6.736, 7.377, 5.226], [5.51, 8.034, 14.561], [4.384, 8.617, 5.188], [4.37, 9.854, 7.734], [0.278, 7.232, 12.301], [9.802, 3.7, 10.364], [10.231, 3.445, 11.946], [8.979, 3.137, 5.763], [3.977, 9.437, 12.743], [10.008, 3.449, 8.798], [2.978, 3.051, 10.788], [9.134, 3.818, 12.993], [4.274, 3.954, 22.278], [2.375, 7.48, 19.608], [9.517, 2.543, 21.792], [4.276, 2.582, 23.752], [2.526, 5.072, 21.975], [10.223, 11.317, 19.407], [0.775, 3.957, 22.273], [7.681, 3.85, 20.206], [6.066, 2.617, 19.601], [5.579, 1.272, 17.54], [6.022, 2.543, 21.792], [4.272, 7.842, 23.723], [9.766, 10.978, 16.885], [0.802, 8.945, 20.064], [4.051, 9.916, 16.252], [2.529, 10.328, 21.964], [4.526, 5.333, 17.88], [6.153, 3.958, 17.911], [7.774, 5.402, 23.796], [9.07, 6.1, 18.274], [4.271, 5.4, 23.798], [0.777, 9.212, 22.244], [6.022, 6.55, 23.361], [9.522, 5.069, 21.981], [7.889, 9.143, 16.095], [4.28, 10.638, 23.782], [9.527, 1.287, 23.369], [6.312, 7.798, 16.381], [6.022, 5.07, 21.986], [0.776, 5.402, 23.79], [7.777, 9.208, 22.248], [4.963, 1.137, 15.737], [0.773, 7.842, 23.716], [6.02, 7.797, 21.77], [2.948, 3.756, 17.99], [9.653, 7.569, 19.611], [6.031, 10.326, 21.966], [2.526, 7.802, 21.765], [1.077, 9.379, 16.142], [4.436, 1.297, 19.864], [7.771, 2.584, 23.753], [0.778, 10.639, 23.782], [0.776, 2.583, 23.743], [0.761, 10.173, 18.237], [4.278, 9.209, 22.245], [7.771, 7.842, 23.724], [9.332, 2.516, 19.726], [2.609, 9.009, 18.219], [7.004, 6.047, 15.879], [0.823, 3.428, 20.014], [9.518, 7.798, 21.766], [7.781, 10.639, 23.787], [0.763, 6.362, 19.875], [4.332, 3.82, 20.114], [1.012, 10.036, 12.877], [2.526, 6.55, 23.354], [7.796, 8.541, 20.051], [7.771, 3.956, 22.279], [4.156, 6.486, 19.55], [5.886, 7.762, 19.678], [9.524, 6.55, 23.356], [3.884, 4.787, 16.006], [6.46, 6.453, 18.242], [6.029, 1.288, 23.37], [2.53, 2.545, 21.79], [2.737, 8.063, 16.334], [9.526, 10.327, 21.964], [2.53, 1.288, 23.368], [2.373, 1.025, 18.404], [2.716, 2.571, 19.676], [4.206, 10.351, 18.481], [4.287, 9.03, 20.124], [7.852, 4.933, 17.405], [2.418, 7.725, 14.3], [5.144, 1.935, 12.279], [2.132, 6.66, 17.612], [7.987, 10.194, 18.273], [7.775, 1.117, 12.429], [9.116, 9.073, 13.48], [6.386, 2.362, 14.527], [10.066, 7.474, 14.998], [9.191, 3.468, 17.98], [4.481, 7.173, 16.861], [9.699, 9.514, 15.584], [7.379, 4.665, 14.06], [8.272, 6.729, 12.976], [0.638, 4.947, 18.044], [9.58, 0.355, 12.543], [9.899, 2.562, 15.785], [1.244, 3.776, 16.064], [8.582, 4.29, 15.795], [9.796, 8.691, 17.986], [2.248, 8.715, 12.774], [7.596, 1.374, 19.585]]}, "run_times": ["melt and quench of 2 cells with the learned potential PET-MAD, 64 runs (166 atoms): 2,098 to 5,606 s each on 4 vCPUs (AMD EPYC, Intel Xeon).", "r²SCAN relaxation, 128 runs (166 atoms): 123 to 838 s each on 16 vCPUs (AMD EPYC, Intel Xeon).", "HSE06 single point, 4 runs (166 atoms): 647 to 908 s each on 16 vCPUs (AMD EPYC, Intel Xeon)."]}